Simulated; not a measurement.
{"formula": "Bi2GaTaO7", "space_group": "Imma", "property": "band gap under pressure", "method": {"name": "r²SCAN, from cells of slightly less and more volume with the shape and atoms relaxed, at 0 K", "program": "dft", "known_error": "In our tests of r²SCAN on nine mostly stiff crystals without moments, the gap's dE/d ln V was on average 1.0 eV from the measured one and its dE/dP 7 meV per GPa, though a soft crystal's error per GPa can be many times that."}, "notes": ["The slopes leave out spin–orbit coupling, which can change them.", "The remaining notes are on the crystal's structure and ground state.", "With spin–orbit coupling a gap in r²SCAN is usually too narrow, so it needn't be nearer the real one than the gap without."], "caution": "Some of these results are doubtful; see the notes after them.", "structure": {"cell": {"a": 7.33, "b": 7.409, "c": 10.426}, "sites": [["Bi", "4a", 0, 0, 0], ["Bi", "4c", 0.25, 0.25, 0.25], ["Ga", "4d", 0.25, 0.25, 0.75], ["Ta", "4b", 0, 0, 0.5], ["O", "4e", 0, 0.25, 0.1273], ["O", "4e", 0, 0.25, 0.428], ["O", "4e", 0, 0.25, 0.8285], ["O", "16j", 0.197, 0.047, 0.6254]], "relaxed_in": "r²SCAN", "starting_structure": "a calculated one from the Materials Project"}, "values": {"gap_slope_with_pressure_meV_per_GPa": 0.3, "gap_slope_with_log_volume_eV": -0.05, "least_direct_gap_slope_with_log_volume_eV": -0.05, "hydrostatic_bulk_modulus_GPa": 182}, "ground_state": {"method": "r²SCAN", "program": "dft", "energy_above_hull_meV_per_atom": 91, "band_gap_eV": 2.39, "band_gap_with_spin_orbit_eV": 1.96, "magnetic_order": "none"}, "notes_on_the_results": {"notes": ["With 2% less and more volume (steps of 0.02 in ln V), and the shape and atoms relaxed, the pressure changes by +3.80 and −3.48 GPa, which is a bulk modulus of 182 GPa. Each 1% of volume changes a by 0.35%, b by 0.32% and c by 0.34%.", "The r²SCAN gap changes by −2 meV when squeezed and by −4 meV when stretched, so dE/d ln V is −0.05 eV and dE/dP is 0.3 meV per GPa. The two sides differ, so that slope is rough.", "The least direct gap changes by −1 meV when squeezed and by −3 meV when stretched, so its dE/d ln V is −0.05 eV and its dE/dP is 0.3 meV per GPa. The two sides differ, so that slope is rough.", "A slope of under 1 eV in the volume is within the method's error, so even its sign is unsure.", "The remaining notes are on the crystal's structure and ground state.", "Without spin–orbit coupling, a wide gap in r²SCAN of an oxide of Bi is typically within about 10% of the measured edge of absorption."]}, "run_times": {"this_property": ["r²SCAN relaxation in a fixed cell, 6 runs (22 atoms, 5×5×5 k-mesh): from 9 s (1 step) to 22 s (4 steps) on 16 vCPUs, summing to 89 s.", "r²SCAN single point with band energies, 3 runs (22 atoms, bands at 39 k-points): from 6 s (3×3×3 k-mesh) to 8 s (45 k-points) on 16 vCPUs (AMD EPYC), summing to 21 s.", "Together these used 29 vCPU-minutes."]}}